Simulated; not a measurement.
{"formula": "Rb3Ce3GeS8", "space_group": "R-3m", "property": "plasma frequency and Fermi velocity", "method": {"name": "r²SCAN+rVV10", "program": "The DFT code and BoltzTraP2 26.3.1", "known_error": "In our tests on 28 metals, its plasma frequencies missed the measured ones by 13% in the median and were mostly too high, most of all in the magnets Fe and FeSn, at 1.7 and 2.6 times the measured."}, "notes": ["BoltzTraP2 interpolated the bands from 146 irreducible k-points. The sums over the Fermi surface are at 300 K, without spin–orbit coupling. The plasma frequency is Drude's, unscreened. All electrons are taken to have one mean free path λ, which isn't calculated. Correlations that make electrons heavier are left out.", "These are the figures of the magnetic order that is given, and can change much with that order.", "Where Ce's 4f states lie at the Fermi level, their correlation can make the real velocity and plasma frequency far lower.", "The remaining notes are on the crystal's structure and ground state.", "r²SCAN leaves the 4f electron of trivalent Ce at the Fermi level, which can make an insulator a metal. A partly filled 4f shell has several states in r²SCAN, and a calculation can end in one that is up to 0.1 eV per atom above the lowest.", "r²SCAN+rVV10 can give a metal moments that are too large, or that the real one lacks, and can choose the wrong order."], "caution": "Some of these results are doubtful; see the notes after them.", "values": {"plasma_frequency_eV": 0.15, "rms_fermi_velocity_1e5_m_per_s": 0.14, "resistivity_times_mean_free_path_1e-16_ohm_m2": 354, "lowest_plasma_frequency_eV": 0.02, "highest_plasma_frequency_eV": 0.18, "resistivity_times_mean_free_path_along_best_axis_1e-16_ohm_m2": 239, "resistivity_times_mean_free_path_along_worst_axis_1e-16_ohm_m2": null, "spin_polarisation_of_current_percent": 100}, "structure": {"cell": {"a": 8.185, "c": 22.836}, "sites": [["Rb", "9d", 0.5, 0, 0.5], ["Ce", "9e", 0.5, 0, 0], ["Ge", "3a", 0, 0, 0], ["S", "6c", 0, 0, 0.2673], ["S", "18h", 0.1659, 0.8341, 0.0615]], "relaxed_in": "r²SCAN+rVV10", "starting_structure": "a calculated one from the Alexandria database"}, "ground_state": {"method": "r²SCAN+rVV10", "program": "dft", "energy_above_hull_meV_per_atom": 114, "magnetic_order": "ferromagnetic", "kind_of_order_is_decided_in_this_method": false}, "notes_on_the_results": {"notes": ["The plasma frequency is 0.18 eV in the ab plane and 0.02 along c, with a root mean square of 0.15.", "The resistivity times λ is 239 × 10⁻¹⁶ Ω m² in the ab plane and 9900 along c, with a harmonic mean of 354. A product of over 999 isn't given as a value, since it is only rough, and the k-mesh's noise can make it far too low.", "The mean plasma frequency is 0.15 eV for the majority spin and 0.00 eV for the minority spin, which add in squares. In these sums the two spins have 1.25 and 0.00 states per eV and atom. With one relaxation time, the current's spin polarisation is 100%, in favour of the majority spin.", "A plasma frequency under 0.2 eV may be mostly the k-mesh's noise.", "The remaining notes are on the crystal's structure and ground state.", "The magnetic order is undecided, since the lowest states are too close to rank with confidence.", "The ground state's Fermi level lies less than 0.1 eV below a gap of about 0.4 eV, with 2 holes between them for every 15 atoms."]}, "run_times": {"this_property": ["r²SCAN+rVV10 single point with band energies, 5 runs (15 atoms, 6×6×6 k-mesh, spin-polarised): from 29 s (bands at 28 k-points) to 2.4 min (bands at 320 k-points) on 16 vCPUs (Intel Xeon), summing to 5.6 min.", "BoltzTraP2, band interpolation and Boltzmann transport, 3 runs (15 atoms, 8 bands): from 4 s (28 irreducible k-points) to 4 s (146 irreducible k-points) on 4 vCPUs (AMD EPYC), summing to 12 s.", "Together these used 91 vCPU-minutes."]}}